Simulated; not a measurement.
{"formula": "Ca3Mn2Ge3O12", "space_group": "I4_1/a", "property": "lattice thermal conductivity", "of": {"temperature_K": 300}, "method": {"name": "the phonons' Boltzmann equation with three-phonon, four-phonon and isotope scattering but none by spins, and wave-like tunnelling between branches, on forces from r²SCAN+U", "program": "The DFT code, phono3py 4.13 and FourPhonon 1.3, with our own scripts for the force constants", "known_error": "In our test of r²SCAN near 300 K on 44 crystals that are bonded in three dimensions, it lay typically 13% above single crystals' measured values and 50% above polycrystals', and one in ten was off by a factor of 2. None of those was a metal or a magnet, or held hydrogen."}, "notes": ["The conductivity is a mean over directions, for the perfect lattice as it is at 0 K, whether or not that survives to this temperature.", "The force constants were fitted to the forces in 36 randomly displaced supercells, with Born charges found by perturbation theory with PBEsol+U, on the crystal as relaxed in that, with a U of 3.9 eV on Mn.", "The forces are those of the antiferromagnetic state that was calculated, at 0 K. Heat that the spins carry is left out, and so is their scattering of phonons. That scattering would lower the lattice's part, above all where the spins are disordered. In our test at 300 K, MnF₂, MnO and MnTe, and NiO and Fe₂O₃ with a U, came out at 0.7 to 1.4 times their measured conductivities, but Cr₂O₃ at 3.4 times.", "The strongest bonds set the cubic forces' share, which says little of a loosely held atom.", "The carriers' medians are weighted by the heat that each mode carries, and that of the free path needn't be the product of the other two. These medians follow whichever modes still carry the heat, so more scattering can raise them.", "Branches are counted from the lowest at each wavevector.", "The phonons' mesh has 250 wavevectors, and a listed mode's share of the heat is that of all its equivalent wavevectors together. The modes nearest Γ also stand for the longer waves that the mesh misses, so their shares, and those of the lowest frequencies, depend on the mesh.", "Tunnelling between branches is in the conductivity, and is left out of the shares of the heat and of the medians.", "An element's sites are numbered in the order in which the structure lists them.", "The heat capacity and the diffusivity too are the vibrations' alone.", "Wavevectors q are in the reciprocal axes of the conventional cell.", "The remaining notes are on the crystal's structure and ground state.", "In our tests on oxides, the gap in r²SCAN with a U missed measured ones by 0.5 eV on average, and was about as often too wide as too narrow.", "r²SCAN+U can choose the wrong magnetic order, or give one to a crystal that really has none."], "structure": {"origin_choice": 2, "cell": {"a": 12.323, "c": 12.368}, "sites": [["Ca", "8e", 0, 0.25, 0.3722], ["Ca", "16f", 0.1251, 0.0027, 0.7503], ["Mn", "8c", 0, 0, 0], ["Mn", "8d", 0, 0, 0.5], ["Ge", "4a", 0, 0.25, 0.125], ["Ge", "4b", 0, 0.25, 0.625], ["Ge", "16f", 0.1251, 0.4962, 0.7583], ["O", "16f", 0.0321, 0.4459, 0.8564], ["O", "16f", 0.0357, 0.0501, 0.3377], ["O", "16f", 0.0482, 0.1492, 0.0358], ["O", "16f", 0.0521, 0.3467, 0.5326], ["O", "16f", 0.1438, 0.0373, 0.5455], ["O", "16f", 0.1623, 0.4696, 0.0599]], "relaxed_in": "r²SCAN+U (U = 1.7 eV on Mn)", "starting_structure": "a measured one from the Crystallography Open Database"}, "values": {"conductivity_W_per_m_K": 3.1, "conductivity_by_axis_W_per_m_K": {"a": 3.3, "b": 3.3, "c": 2.6}, "isotopically_pure_conductivity_W_per_m_K": 3.1, "conductivity_in_100_nm_grains_W_per_m_K": 2.4, "conductivity_by_axis_within_one_100_nm_grain_W_per_m_K": {"a": 2.5, "b": 2.5, "c": 2.1}, "frequency_below_which_heat_is_carried_in_100_nm_grains_cm-1": {"50%": 80, "90%": 212}, "percent_of_heat_by_the_lowest_three_branches_in_100_nm_grains": 49, "lattice_thermal_diffusivity_mm2_per_s": 1.2, "isochoric_heat_capacity_MJ_per_m3_K": 2.65, "heat_carriers": {"median_free_path_nm": 33, "median_speed_km_per_s": 3.6, "median_lifetime_ps": 8.8, "percent_of_heat_capacity_that_carries_half_the_heat": 0.26}, "frequency_below_which_heat_is_carried_cm-1": {"50%": 51, "90%": 179}, "percent_of_heat_by_frequency_cm-1": {"0 to 50": 46, "50 to 100": 29, "100 to 150": 12, "150 to 200": 5, "200 to 250": 3, "250 to 300": 2, "over 300": 4}, "percent_of_heat_by_branch": {"1": 17, "2": 28, "3": 19, "4": 4, "5": 4, "6": 3, "7 to 240": 25}, "modes_that_carry_the_most_heat": [{"branch": 2, "at": "q = (1/5, 0, 0)", "equivalent_wavevectors": 4, "frequency_cm-1": 21, "speed_km_per_s": 3.9, "lifetime_ps": 85, "percent_of_heat": 7.8}, {"branch": 3, "at": "q = (1/5, 0, 0)", "equivalent_wavevectors": 4, "frequency_cm-1": 37, "speed_km_per_s": 6.7, "lifetime_ps": 17, "percent_of_heat": 4.5}, {"branch": 1, "at": "q = (1/5, 0, 0)", "equivalent_wavevectors": 4, "frequency_cm-1": 20, "speed_km_per_s": 3.7, "lifetime_ps": 54, "percent_of_heat": 4.5}, {"branch": 3, "at": "q = (1/5, 0, 1/5)", "equivalent_wavevectors": 8, "frequency_cm-1": 52, "speed_km_per_s": 6.5, "lifetime_ps": 9.3, "percent_of_heat": 4.0}, {"branch": 3, "at": "q = (1/5, 1/5, 0)", "equivalent_wavevectors": 4, "frequency_cm-1": 54, "speed_km_per_s": 6.8, "lifetime_ps": 14, "percent_of_heat": 3.4}, {"branch": 3, "at": "q = (0, 0, 1/5)", "equivalent_wavevectors": 2, "frequency_cm-1": 37, "speed_km_per_s": 6.8, "lifetime_ps": 24, "percent_of_heat": 3.3}, {"branch": 2, "at": "q = (1/5, 0, 1/5)", "equivalent_wavevectors": 8, "frequency_cm-1": 29, "speed_km_per_s": 3.7, "lifetime_ps": 22, "percent_of_heat": 3.2}, {"branch": 1, "at": "q = (1/5, 0, 1/5)", "equivalent_wavevectors": 8, "frequency_cm-1": 28, "speed_km_per_s": 3.6, "lifetime_ps": 21, "percent_of_heat": 2.8}], "heat_capacity_weighted_anharmonic_linewidth_percent_of_frequency": 2.1, "cubic_forces_at_classical_thermal_displacements_percent_of_harmonic": 16, "four_phonon_percent_of_heat_carrying_phonons_scattering": 4, "tunnelling_percent_of_conductivity": 30}, "ground_state": {"method": "r²SCAN+U", "program": "dft", "energy_above_hull_meV_per_atom": 0, "magnetic_order": "antiferromagnetic"}, "notes_on_the_results": {"notes": ["The conductivity would be 3% higher without four-phonon scattering, and unchanged in the relaxation-time approximation.", "Our own correction for the longest sound waves, which phono3py's mesh samples poorly, gives 12% of the conductivity.", "The grains' walls are taken to scatter every phonon. The conductivity in grains includes 0.92 W/(m K) of tunnelling, which was calculated again with the walls' scattering added to the modes' widths. The values by axis within one grain include tunnelling.", "Tunnelling isn't calculated again for the mean values without four-phonon scattering and with one isotope of each element, but is held at 0.92 W/(m K).", "By the fitted force constants, the lowest optical mode at Γ is 76 cm⁻¹, with 47% of its kinetic energy on O (22% on O4 and 11% on O2) and 43% on Ge (23% on Ge2 and 17% on Ge3); and the lowest mode of the waves that double the cell, at the zone-boundary point q = (0, 0, 1), is 55 cm⁻¹, moving the atoms mostly perpendicular to c, with 45% of its kinetic energy on Ge (22% on Ge3 and 16% on Ge2), 38% on O (14% on O4) and 10% on Mn. A mode can be low because its atoms are heavy, so these shares needn't show which atom is held most loosely.", "A separate calculation of its harmonic spectrum, by frozen waves, found no imaginary mode at its own wavevectors."]}, "run_times": {"this_property": ["Drawing of randomly displaced supercells: 10 s on 4 vCPUs (AMD EPYC).", "r²SCAN+U single point, 38 runs (spin-polarised): from 2.3 min (240 atoms, 4 k-points) to 29 min (240 atoms, 12 k-points) on 16 vCPUs, summing to 5.0 h.", "r²SCAN+U single point, 2 runs (400 atoms, 2×2×2 k-mesh, spin-polarised): 10 to 16 min each on 32 vCPUs (Intel Xeon).", "PBEsol+U single point, 3 runs (80 atoms, spin-polarised): from 42 s (16 k-points) to 73 s (45 k-points) on 16 vCPUs (Intel Xeon), summing to 2.7 min.", "PBEsol+U search for the lowest filling of the orbitals (80 atoms, 4 k-points, spin-polarised, light settings): 1.9 min on 4 vCPUs (Intel Xeon).", "PBEsol+U relaxation (80 atoms, 16 k-points, spin-polarised, 7 steps): 2.6 min on 16 vCPUs (Intel Xeon).", "PBEsol+U single point with band energies, 2 runs (80 atoms, 45 k-points, spin-polarised): 76 s (bands at 19 k-points) and 2.7 min (bands at 25 k-points) on 16 vCPUs (Intel Xeon).", "PBEsol+U DFPT permittivity and Born charges with their ground state (80 atoms, 3×3×3 k-mesh, further k-points of its own for the field's response, spin-polarised): 12 min on 16 vCPUs (Intel Xeon).", "phono3py and FourPhonon, phonon Boltzmann transport with three-phonon scattering and randomly sampled four-phonon processes, after a fit of force constants to given forces (80 atoms, 250 three-phonon q-points): 62 min on 32 vCPUs (AMD EPYC).", "Together these used 133 vCPU-hours."]}}